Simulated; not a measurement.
{"formula": "Ti5In2Sn", "space_group": "I4/mmm", "property": "relaxed structure and formation energy", "method": {"name": "r²SCAN", "program": "dft", "known_error": "On alloys and other crystals with few anions or none in our tests, it missed measured formation enthalpies by 0.05 eV per atom and volumes by 1.5% on average. Its competing phases and elements may have used any of our builds. Put on one zero, their energies agreed within 0.13 meV per atom in nine of ten, but about one magnetic run in fifty ended in another state."}, "notes": ["A learned potential took the relaxation's first steps, and DFT finished it. No distortion of lower symmetry was looked for, except any that an order of spins or orbitals brings, so the crystal may be unstable against one.", "The values with spin–orbit coupling rest on a further run, with no atom moved and the spins started along c. All the others leave it out.", "The hull is built from a list of measured and predicted phases of these elements, in the same method. Most of those were relaxed by a learned potential and then loosely by DFT, which in a few left the potential's cell as it was.", "In our tests the cohesive energies of 22 transition metals missed by 0.4 eV per atom on average, and a compound carries its elements' errors in proportion.", "The states at the Fermi level are averaged over about 0.1 eV.", "A label such as Ti1 counts that element's sites, in the structure's order.", "Our list of phases has no other structure of this formula, so none was compared.", "r²SCAN puts grey tin, the reference for Sn, about 0.1 eV per atom too far below white tin, the metal (against the real difference in Mehl et al., arXiv:2010.07168). So a metal's formation energy can be about 0.1 eV too high for each Sn atom, as our fit to measured intermetallics also finds, with a wide scatter. That changes its energy above the hull only where elemental Sn is a competing phase."], "caution": "Some of these results are doubtful; see the notes after them.", "structure": {"cell": {"a": 4.167, "c": 17.163}, "sites": [["Ti", "2a", 0, 0, 0], ["Ti", "8g", 0, 0.5, 0.1207], ["In", "4e", 0, 0, 0.2487], ["Sn", "2b", 0, 0, 0.5]], "relaxed_in": "r²SCAN", "before_relaxation": {"source": "a calculated one from the Alexandria database", "space_group": "I4/mmm", "cell": {"a": 4.176, "c": 17.073}, "sites": [["Ti", "2a", 0, 0, 0], ["Ti", "8g", 0, 0.5, 0.1201], ["In", "4e", 0, 0, 0.2488], ["Sn", "2b", 0, 0, 0.5]]}}, "values": {"formation_energy_eV_per_atom": -0.295, "energy_above_hull_meV_per_atom": 8, "cohesive_energy_eV_per_atom": 4.23, "band_gap_eV": 0.0, "states_at_fermi_level_per_eV_per_atom": 0.6, "unenhanced_sommerfeld_coefficient_mJ_per_K2_per_mol_of_atoms": 1.42, "density_g_per_cm3": 6.55, "volume_Å3_per_atom": 18.63, "magnetic_order": "antiferromagnetic", "kind_of_order_is_decided_in_this_method": true, "net_moment_μB_per_formula_unit": 0.0, "formation_energy_with_spin_orbit_eV_per_atom": -0.298, "band_gap_with_spin_orbit_eV": 0.0, "states_at_fermi_level_with_spin_orbit_per_eV_per_atom": 0.61, "dimensions_of_bonding": 3, "is_polar": false, "nearest_neighbours_Å": {"Ti–Sn": 2.94, "Ti–Ti": 2.94, "In–In": 2.95}, "neighbours": {"Ti1": "8 Ti at 2.94 Å and 4 Sn at 2.95 Å [cuboctahedron]", "Ti2": "6 Ti (2 at 2.94 and 4 at 2.95 Å), 2 Sn at 2.94 Å and 4 In (2 at 3.03 and 2 at 3.06 Å) [cuboctahedron]", "In": "4 In at 2.95 Å and 8 Ti (4 at 3.03 and 4 at 3.06 Å) [cuboctahedron]", "Sn": "12 Ti (8 at 2.94 and 4 at 2.95 Å) [cuboctahedron]"}, "lowest_mixture_of_other_formulas": [{"formula": "TiIn", "space_group": "P4/mmm", "share_of_atoms": 0.5, "formation_energy_eV_per_atom": -0.263, "structure_is_from": "the Materials Project"}, {"formula": "Ti3Sn", "space_group": "Pm-3n", "share_of_atoms": 0.5, "formation_energy_eV_per_atom": -0.344, "structure_is_by_analogy": true}], "energy_above_that_mixture_meV_per_atom": 8}, "notes_on_the_results": {"notes": ["The formation energy is relative to ω-Ti (lower in r²SCAN than its usual form), tetragonal In and grey Sn.", "The relaxed crystal is itself among the listed phases, one from Alexandria.", "DFT often gives a metal weak moments that the real one lacks, so this one's may not be real."]}, "run_times": {"relaxation_and_ground_state": ["The learned potential PET-MAD, first guess at the structure, which DFT may not use (8 atoms): 11 s on 4 vCPUs (Intel Xeon).", "r²SCAN single point, 19 runs: from 7 s (8 atoms, 243 k-points, light settings) to 83 s (8 atoms, 243 k-points, spin-polarised, light settings) on 4 vCPUs, summing to 10 min.", "r²SCAN relaxation, 2 runs (spin-polarised): 39 s (8 atoms, 243 k-points, 4 steps) and 49 s (16 atoms, 288 k-points, 5 steps) on 4 vCPUs.", "r²SCAN single point with band energies (16 atoms, 288 k-points, bands at 100 k-points, spin-polarised): 91 s on 4 vCPUs (Intel Xeon 6975P-C).", "r²SCAN single point with density of states (16 atoms, 98 k-points, 784-point k-mesh for the density of states, spin-polarised): 27 s on 16 vCPUs (AMD EPYC).", "r²SCAN+SOC single point with density of states (16 atoms, 98 k-points, 784-point k-mesh for the density of states): 59 s on 16 vCPUs (AMD EPYC).", "Together these used 77 vCPU-minutes."]}}